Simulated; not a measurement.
{"formula": "Ca2Sb2O7", "space_group": "Imma", "property": "point defect", "of": {"defect": "Pm on Ca's site", "site": ["Ca", "4c", 0.25, 0.25, 0.25]}, "method": {"name": "HSE06 supercell at one k-point, with the atoms held where r²SCAN left them after a search in PBEsol, and corrected for its size, with the 4f electrons of Pm held in the core, as many as Pm³⁺ has", "program": "VASP 6.6.1, with our DFT code for the band gap and the permittivities, and pydefect 0.10.1 for the correction", "known_error": "This sort of defect wasn't checked systematically, but donors' levels deeper than 0.1 eV were 0.3 eV from measured ones on average, and anion vacancies' 0.5 eV; any level at which the 4f shell of Pm gains or loses an electron is missing, and so is any charge that needs one."}, "notes": ["Charges from +1 to −1 were calculated, in a supercell of 88 atoms whose images lie 10.5 Å apart. There, at one mean-value k-point, away from Γ, VASP relaxed twelve defect structures with PBEsol, and then, with r²SCAN, the best at each charge that the defect held. A relaxation stops, often at its first step in the second functional, once it is predicted to gain under 4 meV more in the first or 8 meV in the second, and that gain is counted. One that runs out of steps may have up to 50 meV left. The size correction (after Kumagai and Oba) uses a static permittivity of 12 to 21 by axis. Of two sites it is on the one that is lowest at a charge of +1, by 0.11 eV in PBEsol. Its other charges were started only there, and on another site its levels may differ.", "Only the nearest neighbours are listed, so longer bonds may be left out.", "The remaining notes are on the crystal's structure and ground state.", "The gap in r²SCAN is typically 20 to 30% too narrow, by our tests."], "caution": "Some of these results are doubtful; see the notes after them.", "structure": {"cell": {"a": 7.314, "b": 10.228, "c": 7.479}, "sites": [["Ca", "4a", 0, 0, 0], ["Ca", "4c", 0.25, 0.25, 0.25], ["Sb", "4b", 0, 0, 0.5], ["Sb", "4d", 0.25, 0.25, 0.75], ["O", "4e", 0, 0.25, 0.8472], ["O", "8h", 0, 0.0938, 0.2713], ["O", "16j", 0.2086, 0.1182, 0.5634]], "relaxed_in": "r²SCAN", "starting_structure": "a calculated one from the Materials Project"}, "values": {"host_band_gap_eV": 3.78, "stable_charges": [1, 0], "transition_levels": [{"charges": "+1/0", "above_valence_band_eV": 3.76, "below_conduction_band_eV": 0.02, "kind": "shallow donor"}]}, "ground_state": {"method": "r²SCAN", "program": "our DFT code", "energy_above_hull_meV_per_atom": 0, "magnetic_order": "none"}, "notes_on_the_results": {"notes": ["VASP then ran HSE06 on two of the defect's structures and on the perfect cell, with the atoms held. Those are the states that were stable in r²SCAN or might become so, and the hybrid hasn't tested any other charge. The valence-band top is the perfect cell's highest level, moved by r²SCAN's step from its k-point to the true top, and the gap of 3.8 eV is HSE06's by our DFT code. These values leave out spin–orbit coupling, which hardly changes the ground state's gap.", "As the Fermi level rises through the gap, the defect's charge goes from +1 to 0. (+1/0) is shallow: no deeper state of its electron was found, and a hydrogen-like model with a calculated band mass of 0.35 free-electron masses binds it by roughly 0.018 eV. No negative state was found to be stable in the gap.", "Counting from the valence-band top, the study from r²SCAN's energies, in the same gap, has (+1/0) shallow, about 0.018 eV from the conduction-band bottom by a hydrogen-like model.", "At a charge of +1, it has 8 O at 2.40 to 2.65 Å, where Ca had 8 O at 2.43 to 2.72 Å.", "In HSE06 some of the charge is in a band at a charge of 0, so that state is left out.", "The 4f electrons of Pm are held in the core, so any band edge, level or trapping that they would bring is left out. At a charge of −1 the extra electrons spread widely from each of the search's usual starting structures that settled in PBEsol, whose conduction band lies too low. So four distorted starting structures were relaxed again at a k-point where that band lies 0.92 eV higher. The lowest structure that kept those electrons localised was relaxed in r²SCAN at the usual k-point, and kept them there too.", "These further numbers aren't settled. A state at a charge of 0 isn't counted, since some of the charge is in a band. If it is counted, then by HSE06's own states, at +1 and 0, (+1/0) lies 0.25 eV inside the conduction band. The energy of so spread an electron depends on the cell. At its one k-point, the perfect crystal's lowest empty level lies 0.52 eV above the conduction-band bottom, and the electron gains up to 0.12 eV by exchange with itself.", "A shallow level's depth isn't the hybrid's own, since the model takes its mass and permittivity from the study in r²SCAN. HSE06 often makes so wide a gap too narrow, by a few tenths of an eV or, in the widest, by over 2 eV, so levels may lie further from one edge or both than is given, and one just inside the true gap may be missed.", "The remaining notes are on the crystal's structure and ground state.", "Only estimates put some other structures of this formula higher, so one may still be lower. They rest partly on a stored DFT result in our DFT code's r²SCAN+rVV10, shifted by a fit to the scale of our DFT code's r²SCAN, and partly on structures that a learned potential relaxed, and DFT didn't."]}, "run_times": {"this_property": ["Our DFT code, r²SCAN single point (22 atoms, 45 k-points): 6 s on 4 vCPUs (Intel Xeon 6975P-C).", "Our DFT code, HSE06 single point with band energies (22 atoms, 45 k-points, bands at 2 k-points): 1.9 min on 16 vCPUs (AMD EPYC).", "Our DFT code, r²SCAN single point with band energies (22 atoms, 4×4×4 k-mesh, bands at 4 k-points): 14 s on 4 vCPUs (Intel Xeon 6975P-C).", "Our DFT code, r²SCAN DFPT Γ-point phonons, permittivity and Born charges with their ground state (22 atoms, 45 k-points, further k-points of its own for the field's response): 55 s on 16 vCPUs (AMD EPYC).", "pydefect, finite-size charge corrections, 17 runs: 2 to 4 s each on 4 vCPUs (AMD EPYC), summing to 46 s.", "Its runs, timed or not, include those on the perfect crystal, and the semilocal search for the defect's structures."]}}